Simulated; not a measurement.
{"formula": "Ag3BiCd2O6", "space_group": "C2/m", "property": "Seebeck coefficient against doping and temperature", "of": {"carriers": "holes"}, "method": {"name": "Boltzmann equation at a constant relaxation time, on HSE06's bands with spin–orbit coupling, as our own script fitted them to its levels and r²SCAN's", "program": "The DFT code and BoltzTraP2 26.3.1", "known_error": "In our tests on five undoped semimetals at 300 K, it had the wrong sign in two, and missed the measured coefficients by 8 to 79 μV/K, while it gave another, Fe₂VAl, a false gap of about 1 eV. In later tests with the DFT code on ScAs and WSi₂, whose bands overlap by over 1 eV, it had the right signs, and missed their small coefficients by up to 7 μV/K. In our tests on 16 doped crystals with gaps under 1 eV in r²SCAN, it missed 66 measured coefficients by 20 μV/K in the median, and nine in ten by under 70."}, "notes": ["BoltzTraP2 interpolated the bands from 531 k-points that symmetry leaves distinct, and misses further points near the edges by about 2 meV.", "Each mass is that of one parabolic band with as many holes and the same conductivity or Seebeck coefficient. Those are of the holes alone, and count the undoped crystal's own among them.", "The values without an axis are for grains of all orientations side by side. In so low a symmetry the axes are the conductivity's principal ones, which are found anew at each doping and temperature.", "While one sign of carrier conducts, the coefficient depends on how the relaxation time changes with energy, and not on its length. The second set of values has scattering in proportion to the density of states, which in doped crystals missed measurements by more, nearly always falling short, and sometimes had the wrong sign.", "Doping only moves the Fermi level in the static crystal's bands, which is crude at 10²¹ per cm³. Phonon drag and polarons are left out, and whether the crystal can be so doped or so heated isn't calculated.", "The remaining notes are on the crystal's structure and ground state.", "r²SCAN puts Cu's and Ag's filled d levels too high, so such a compound's gap is typically 0.8 to 1.5 eV too narrow, and can close."], "caution": "Some of these results are doubtful; see the notes after them.", "values": {"net_doping_per_cm3": [1e+18, 1e+19, 1e+20, 1e+21], "seebeck_coefficient_microvolt_per_K": {"300 K": [726, 528, 330, 136], "600 K": [740, 584, 386, 186], "900 K": [-113, 499, 412, 213]}, "seebeck_coefficient_with_scattering_by_density_of_states_microvolt_per_K": {"300 K": [707, 509, 313, 132], "600 K": [-195, 555, 381, 185], "900 K": [-420, -358, 358, 213]}, "seebeck_coefficient_by_axis_microvolt_per_K": {"best conducting": {"300 K": [709, 511, 313, 130], "600 K": [743, 581, 384, 191], "900 K": [-164, 522, 418, 220]}, "second": {"300 K": [720, 522, 324, 131], "600 K": [743, 582, 384, 187], "900 K": [-78, 510, 414, 216]}, "third": {"300 K": [768, 569, 368, 148], "600 K": [735, 588, 389, 179], "900 K": [-87, 454, 400, 198]}}, "conductivity_over_relaxation_time_1e18_per_ohm_m_s": {"300 K": [0.018, 0.18, 1.8, 19], "600 K": [0.019, 0.18, 1.8, 18], "900 K": [0.12, 0.2, 1.8, 18]}, "conductivity_over_relaxation_time_by_axis_1e18_per_ohm_m_s": {"best conducting": {"300 K": [0.023, 0.23, 2.3, 22], "600 K": [0.022, 0.21, 2.1, 21], "900 K": [0.14, 0.23, 2.1, 21]}, "second": {"300 K": [0.019, 0.19, 1.9, 19], "600 K": [0.019, 0.18, 1.8, 18], "900 K": [0.12, 0.2, 1.8, 18]}, "third": {"300 K": [0.013, 0.13, 1.3, 16], "600 K": [0.016, 0.15, 1.5, 16], "900 K": [0.12, 0.17, 1.5, 14]}}, "undoped_seebeck_coefficient_microvolt_per_K": {"600 K": -354, "900 K": -230}, "undoped_seebeck_coefficient_with_scattering_by_density_of_states_microvolt_per_K": {"600 K": -603, "900 K": -398}, "undoped_seebeck_coefficient_by_axis_microvolt_per_K": {"best conducting": {"600 K": -396, "900 K": -276}, "second": {"600 K": -331, "900 K": -211}, "third": {"600 K": -326, "900 K": -192}}, "undoped_conductivity_over_relaxation_time_1e18_per_ohm_m_s": {"600 K": 0.0076, "900 K": 0.15}, "undoped_conductivity_over_relaxation_time_by_axis_1e18_per_ohm_m_s": {"best conducting": {"600 K": 0.0088, "900 K": 0.17}, "second": {"600 K": 0.0071, "900 K": 0.14}, "third": {"600 K": 0.007, "900 K": 0.14}}, "undoped_carriers_of_each_sign_per_cm3": {"600 K": 7.6e+16, "900 K": 1.5e+18}, "fermi_level_below_the_valence_band_top_eV": {"300 K": [-0.16, -0.1, -0.04, 0.05], "600 K": [-0.36, -0.24, -0.12, 0.02], "900 K": [-0.52, -0.39, -0.22, -0.02]}, "conductivity_mass_in_electron_masses": {"300 K": [1.6, 1.6, 1.5, 1.5], "600 K": [1.5, 1.5, 1.5, 1.5], "900 K": [1.6, 1.6, 1.6, 1.6]}, "seebeck_mass_in_electron_masses": {"300 K": [6.1, 6.1, 6.0, 5.3], "600 K": [4.7, 4.7, 4.6, 4.3], "900 K": [3.9, 3.9, 3.8, 3.6]}, "highest_power_factor_over_relaxation_time_1e10_W_per_m_K2_s": {"300 K": 36, "600 K": 64, "900 K": 79}, "doping_at_that_power_factor_per_cm3": {"300 K": 7e+20, "600 K": 1e+21, "900 K": 1e+21}, "seebeck_coefficient_at_that_power_factor_microvolt_per_K": {"300 K": 161, "600 K": 186, "900 K": 213}, "gap_of_these_bands_eV": 0.76}, "structure": {"cell": {"a": 5.834, "b": 10.142, "c": 6.689, "beta": 107.87}, "sites": [["Ag", "2a", 0, 0, 0], ["Ag", "4g", 0, 0.3494, 0], ["Bi", "2d", 0, 0.5, 0.5], ["Cd", "4h", 0, 0.1669, 0.5], ["O", "4i", 0.1289, 0, 0.3252], ["O", "8j", 0.0926, 0.3454, 0.325]], "relaxed_in": "r²SCAN", "starting_structure": "a guess, made by putting other elements into another crystal's structure, and relaxing or resizing it with learned potentials"}, "ground_state": {"method": "r²SCAN", "program": "dft", "energy_above_hull_meV_per_atom": 0, "magnetic_order": "none"}, "notes_on_the_results": {"notes": ["The bands are r²SCAN's, corrected by a fit to HSE06's own levels at 40 k-points. Near the edges the fit misses a point that is left out of it by about 3 meV, on average.", "The bands have a gap of 0.76 eV, against an overlap of 0.04 eV in r²SCAN with spin–orbit coupling. HSE06 was made self-consistent on a thin k-mesh, which can widen a narrow gap by about 0.05 eV.", "Within 0.3 eV of their top, the valence bands have maxima at the zone-boundary point k = (0, 0, 0.5) (one valley), at the zone-boundary point k = (0, 1, 0) (one valley, 0.03 eV lower) and at a point near k = (0.11, 0, −0.25) (2 valleys, 0.06 eV lower). Here k is in the reciprocal axes of the conventional cell. Valleys with a barrier of under 15 meV between them count as one.", "If the real crystal has a gap, even HSE06 may leave it too narrow or closed, since the structure was relaxed without one, which can move the bonds that set it.", "The undoped crystal's own electrons and holes change the coefficient by 10 μV/K or more up to 10¹⁸ per cm³ at 600 K and up to 10¹⁹ at 900 K, and the second set's often at heavier doping and lower temperature too. Those values, of which some even have their sign reversed, hang on the gap, and on giving electrons and holes the same relaxation time.", "The undoped values hang on the gap, and the coefficient above all on the assumption that electrons and holes have the same relaxation time. At 600 K they hold only for a perfect crystal, since a real one's defects can outnumber so few carriers. At 300 K the gap is too wide for the sums to give them.", "The highest power factor is sought among the dopings of 10¹⁷ to 10²¹ per cm³ that give the coefficient the carriers' own sign, and leave the Fermi level within 0.5 eV of the gap. At 600 and 900 K it is still rising at one of those limits."]}, "run_times": {"this_property": ["r²SCAN+SOC single point with band energies, 10 runs (12 atoms, 294 k-points): from 27 s (bands at 17 k-points) to 52 s (bands at 100 k-points) on 16 vCPUs (AMD EPYC), summing to 6.8 min.", "Gaussian-process model of a hybrid's correction to the bands, 3 runs: 1 to 2 s each on 4 vCPUs (AMD EPYC), summing to 5 s.", "HSE06+SOC single point with band energies, 3 runs (12 atoms, 3×3×3 k-mesh, light settings): from 1.7 min (bands at 9 k-points) to 2.0 min (bands at 12 k-points) on 16 vCPUs (AMD EPYC), summing to 5.4 min.", "BoltzTraP2, band interpolation and Boltzmann transport (12 atoms, 6 bands, 531 irreducible k-points): 5 s on 4 vCPUs (AMD EPYC).", "BoltzTraP2, band interpolation and search for valleys (12 atoms, 6 bands, 531 irreducible k-points): 4 s on 4 vCPUs (AMD EPYC).", "Together these used 3.3 vCPU-hours."]}}